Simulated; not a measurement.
{"formula": "RbInSnAs2", "space_group": "C2/m", "property": "spin–orbit splittings at the band edges", "method": {"name": "r²SCAN with spin–orbit coupling", "program": "dft", "known_error": "In our tests on 11 semiconductors with no atom heavier than tellurium, r²SCAN's split-off energies were typically 5% under the measured ones (in Carrier and Wei, arXiv:cond-mat/0403409), while its gaps are usually too narrow, and its spin splittings have had only one test against measurement (Sakano et al., arXiv:1205.3005)."}, "notes": ["The bands, and so the gap, were made self-consistent with spin–orbit coupling, with no atom moved.", "The crystal has an inversion, which with time reversal keeps every level twofold, so no band's spins are split.", "Coordinates of k are in the reciprocal axes of the conventional cell."], "caution": "The crystal's structure or ground state is in some doubt; see the notes after the results.", "values": {"r²SCAN_gap_without_the_coupling_eV": 0.3, "r²SCAN_gap_with_the_coupling_eV": 0.29, "valence_top_at": "near k = (0, 0.17, 0.5)", "conduction_bottom_at": "zone-boundary point k = (1, 0, 0)", "valence_spin_splitting_meV": 0, "valence_spin_splitting_coefficient_α_eV_Å": 0, "conduction_spin_splitting_meV": 0, "conduction_spin_splitting_coefficient_α_eV_Å": 0}, "structure": {"cell": {"a": 17.392, "b": 4.292, "c": 9.405, "beta": 121.9}, "sites": [["Rb", "4i", 0.1137, 0, 0.0224], ["In", "4i", 0.4006, 0, 0.3404], ["Sn", "4i", 0.1725, 0, 0.4578], ["As", "4i", 0.2037, 0, 0.7711], ["As", "4i", 0.4517, 0, 0.6851]], "relaxed_in": "r²SCAN+rVV10", "starting_structure": "a calculated one from the Alexandria database"}, "ground_state": {"method": "r²SCAN+rVV10", "program": "dft", "energy_above_hull_meV_per_atom": 47, "magnetic_order": "none"}, "notes_on_the_results": {"notes": ["Without the coupling, neither edge is a threefold level that lies clear of the other bands, so no split-off energy is given.", "The remaining notes are on the crystal's structure and ground state.", "In r²SCAN+rVV10, a gap as narrow as this crystal's is often half the real one, or less."]}, "run_times": {"this_property": ["r²SCAN single point, 2 runs (10 atoms): 11 s (40 k-points) and 22 s (135 k-points) on 4 vCPUs (Intel Xeon).", "r²SCAN single point with band energies, 3 runs (10 atoms, 96 k-points): from 8 s (bands at 50 k-points) to 14 s (bands at 134 k-points) on 16 vCPUs (Intel Xeon), summing to 34 s.", "r²SCAN single point with band energies (10 atoms, 96 k-points, bands at 17 k-points): 24 s on 4 vCPUs (Intel Xeon).", "r²SCAN+SOC single point with band energies (10 atoms, 60 k-points, with a search for the band edges over many further k-points): 18 s on 16 vCPUs (Intel Xeon).", "Together these used 18 vCPU-minutes."]}}